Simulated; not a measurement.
{"formula": "Nb2Co3Ir", "space_group": "P6_3/mmc", "property": "electric field gradients and quadrupole couplings", "method": {"name": "r²SCAN", "program": "dft", "known_error": "These runs use the DFT code's usual PAW data, as the ground state did."}, "notes": ["The gradients are for atoms at rest. Vzz is the tensor's principal value of largest size. A coupling is the size of eQVzz/h, for the isotope's tabulated quadrupole moment Q (Stone, IAEA, INDC(NDS)-0833, 2021).", "Spin–orbit coupling is left out, which can move the gradients at and beside Ir. In our tests it moved some heavy elements' by next to nothing, and Bi's in Bi₂Se₃ by over half.", "The remaining notes are on the crystal's structure and ground state.", "r²SCAN puts the magnetic metals Cr, Fe and Co too low in energy beside many of their compounds, so one that has been made can seem unstable, most of all where that element is among its competing phases.", "r²SCAN can give a metal moments that are too large, or that the real one lacks, and can choose the wrong order."], "caution": "Some of these results are doubtful; see the notes after them.", "values": {"sites": {"Nb": {"Vzz_1e21_V_per_m2": -1.09, "asymmetry": 0.44, "isotope": "93Nb", "quadrupole_coupling_size_MHz": 8.43, "highest_NQR_line_MHz": 1.38}, "Co": {"Vzz_1e21_V_per_m2": 2.08, "asymmetry": 0.19, "isotope": "59Co", "quadrupole_coupling_size_MHz": 21.2, "highest_NQR_line_MHz": 4.52}, "Ir": {"Vzz_1e21_V_per_m2": -5.09, "asymmetry": 0.22, "Vzz_axis": "at 32° to its shortest bond (to Co)", "isotope": "191Ir", "quadrupole_coupling_size_MHz": 100, "highest_NQR_line_MHz": 50.6}}}, "structure": {"cell": {"a": 4.787, "c": 8.248}, "sites": [["Nb", "4f", "1/3", "2/3", 0.0743], ["Co", "6h", 0.8277, 0.6554, 0.25], ["Ir", "2a", 0, 0, 0]], "relaxed_in": "r²SCAN", "starting_structure": "a calculated one from the Alexandria database"}, "ground_state": {"method": "r²SCAN", "program": "dft", "energy_above_hull_meV_per_atom": 55, "magnetic_order": "antiferromagnetic"}, "notes_on_the_results": {"notes": ["By Löwdin's projections in the DFT code, Ir's d orbitals hold 7.93 electrons, and dxy + dx²−y² − (dxz + dyz)/2 − dz² is +0.01, with z along the axis of Vzz. These counts move charge from anions to cations, so they compare only between sites with like neighbours, and to about 0.03 electron. A positive imbalance makes Vzz more positive, but uneven p orbitals, which aren't counted, often outweigh it.", "The gradient at Ir is less sure than the known error says.", "At Nb and Co, a coarser mesh of k-points may change the gradient by up to a quarter, or by 0.04 × 10²¹ V/m² where it is small.", "The gradients are those of the magnetic state, whose order, uneven filling of the orbitals or slight distortion can give a site a gradient or an asymmetry that the structure's symmetry forbids. Where it makes a site's atoms differ, the largest is given. Vzz runs from +1.81 to +2.08 at Co. An NQR line leaves out the hyperfine field of that order, which would split it.", "The remaining notes are on the crystal's structure and ground state.", "In its magnetic order, a distortion shifts atoms by up to 0.04 Å, which is averaged out in the structure that is given."]}, "run_times": {"this_property": ["r²SCAN single point with electric field gradients (24 atoms, 576 k-points, spin-polarised): 7.5 min on 16 vCPUs (Intel Xeon).", "r²SCAN single point with electric field gradients on a coarser k-mesh as a check (24 atoms, 270 k-points, spin-polarised): 3.5 min on 16 vCPUs (Intel Xeon).", "r²SCAN single point (24 atoms, 270 k-points, spin-polarised): 57 s on 16 vCPUs (AMD EPYC).", "Together these used 3.2 vCPU-hours."]}}